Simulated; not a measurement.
{"formula": "LiV3O6(TeO3)2", "space_group": "P-1", "property": "orbital make-up of the electronic states", "method": {"name": "r²SCAN, with Löwdin's projections of the states", "program": "our DFT code", "known_error": "In our tests on 61 crystals, our DFT code and VASP agreed within 0.05 eV on a centre and 1 point on a share nine times in ten, but another choice of orbitals often changes a share by 10 to 60% of itself, and typically moves a centre by 0.1 eV, or by 0.3 for an early metal's d and 0.7 for a metal's p."}, "notes": ["Our DFT code projects the states on free atoms' orbitals, made orthogonal by Löwdin's method, and our own script averages over energy, so counts and shares are approximate.", "A shell's centre is the mean energy of the middle 80% of its filled states, over all its element's atoms, and its marks are the means around their 10% and 90% points. Its count includes its share of the bonds, so a formally empty shell has one too.", "What a shell has below the lowest energy that is counted, as in the 2s bands of N, O and F, is left out, so its count can be short.", "Energies are from the valence-band top, and states are counted down to −12 eV, or −17 for Te 5s. A shell may have gaps between its marks, so its centre is a mean and needn't be a level. Weight in a distant band can pull a mark far out, and the centre too.", "The shares of the highest filled and the lowest empty state are means over any states that are degenerate with them. Those within 0.3 eV can differ, since a flatter band nearby can outweigh that state.", "The rest of the states lies in shells that aren't named, such as most elements' outer s, or in no orbital, as between the atoms. Most metals' empty p shells aren't projected on, so their neighbours' counts and shares take in part of that weight.", "These states are calculated without spin–orbit coupling, which would split Te 5p.", "The remaining notes are on the crystal's structure and ground state.", "In our tests on thirteen oxides of pentavalent V, the gap in r²SCAN was from 13% narrower than the measured one to 30% wider, and more often wider."], "structure": {"cell": {"a": 6.208, "b": 7.189, "c": 10.637, "alpha": 92.16, "beta": 93.18, "gamma": 104.29}, "sites": [["Li", "2i", 0.2101, 0.2495, 0.3926], ["V", "2i", 0.3385, 0.7874, 0.7483], ["V", "2i", 0.3806, 0.8052, 0.083], ["V", "2i", 0.3856, 0.7725, 0.4204], ["Te", "2i", 0.1338, 0.1781, 0.7105], ["Te", "2i", 0.1692, 0.2192, 0.0935], ["O", "2i", 0.0909, 0.9045, 0.7098], ["O", "2i", 0.1468, 0.8733, 0.3845], ["O", "2i", 0.1525, 0.9487, 0.0946], ["O", "2i", 0.1807, 0.5761, 0.7449], ["O", "2i", 0.2061, 0.6004, 0.0776], ["O", "2i", 0.2749, 0.5477, 0.4088], ["O", "2i", 0.2948, 0.2211, 0.5654], ["O", "2i", 0.3621, 0.2683, 0.9611], ["O", "2i", 0.3767, 0.8799, 0.9068], ["O", "2i", 0.3754, 0.2745, 0.235], ["O", "2i", 0.4182, 0.8417, 0.5816], ["O", "2i", 0.4796, 0.844, 0.2456]], "relaxed_in": "r²SCAN", "starting_structure": "a measured one from the Crystallography Open Database"}, "values": {"filled_shells": {"V 3d": {"electrons_per_atom": 2.9, "centre_eV": -3.5, "lower_mark_eV": -5.2, "upper_mark_eV": -1.7}, "Te 5s": {"electrons_per_atom": 1.4, "centre_eV": -7.79, "lower_mark_eV": -9.9, "upper_mark_eV": -0.7}, "Te 5p": {"electrons_per_atom": 1.8, "centre_eV": -4.25, "lower_mark_eV": -5.7, "upper_mark_eV": -1.0}, "O 2p": {"electrons_per_atom": 4.8, "centre_eV": -2.65, "lower_mark_eV": -5.2, "upper_mark_eV": -0.8}}, "shares_within_0.3_eV_of_the_valence_band_top_percent": {"O 2p": 76, "Te 5s": 9, "Te 5p": 8, "V 3d": 4, "the rest": 3}, "shares_within_0.3_eV_of_the_conduction_band_bottom_percent": {"V 3d": 77, "O 2p": 19, "Te 5p": 3, "the rest": 2}, "shares_of_the_highest_filled_state_percent": {"O 2p": 73, "Te 5s": 10, "Te 5p": 9, "V 3d": 6, "the rest": 3}, "shares_of_the_lowest_empty_state_percent": {"V 3d": 78, "O 2p": 17, "Te 5p": 3, "the rest": 2}}, "ground_state": {"method": "r²SCAN", "program": "our DFT code", "energy_above_hull_meV_per_atom": 0, "magnetic_order": "none"}, "run_times": {"this_property": ["Our DFT code, r²SCAN single point with density of states (36 atoms, 48 k-points, 432-point k-mesh for the density of states): 2.5 min on 16 vCPUs (AMD EPYC)."]}}